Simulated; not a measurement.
{"material": "amorphous Ge₂₇As₂₃Se₄₄S₆", "nominal_atomic_percent": {"As": 23.0, "Ge": 27.0, "S": 6.0, "Se": 44.0}, "how_its_cells_were_made": "A learned potential (a NEP) cooled 6 melts of about 100 atoms (starting temperature 1200 K) at 0.7 K/ps, under 0.3 GPa, and another, PET-MAD, annealed them. VASP, in r²SCAN+rVV10 without spin, then relaxed each glass's atoms and volume at 0 K. The melts were cooled under a load, which was chosen to bring six trial glasses near their measured densities. So fast a quench leaves more disorder than a real glass has, and the composition may really crystallise or unmix.", "cell": "Number 1 of 6. One cell's values scatter about the glass's.", "atoms_in_the_cell": {"As": 22, "Ge": 26, "S": 6, "Se": 43}, "structure": {"method": "A learned potential's quench, last relaxed in r²SCAN+rVV10 by our DFT code.", "cubic_cell_side_angstrom": 14.183, "positions_angstrom": {"As": [[8.86, 5.62, 6.04], [0.74, 2.53, 11.88], [6.79, 6.89, 5.96], [14.01, 3.86, 8.79], [10.85, 12.02, 0.66], [3.85, 9.65, 1.1], [13.58, 0.34, 7.12], [10.68, 3.16, 8.21], [1.53, 2.74, 3.44], [1.34, 1.68, 14.14], [7.69, 4.73, 8.99], [0.72, 0.38, 10.67], [6.39, 10.98, 3.82], [11.75, 6.28, 9.08], [0.94, 1.64, 8.56], [0.94, 7.49, 8.97], [2.91, 13.44, 2.5], [10.22, 12.03, 4.46], [1.42, 11.85, 1.21], [5.93, 6.3, 8.2], [11.88, 4.04, 10.17], [7.89, 9.06, 6.54]], "Ge": [[11.05, 5.14, 1.72], [3.18, 4.17, 4.63], [6.5, 12.33, 6.95], [0.99, 11.68, 5.26], [4.07, 11.29, 3.0], [0.47, 11.01, 7.59], [2.24, 9.28, 10.06], [6.1, 1.29, 8.57], [6.68, 2.91, 12.01], [6.26, 9.3, 1.0], [11.81, 9.0, 4.22], [5.06, 6.19, 1.72], [3.6, 1.01, 13.39], [9.4, 6.42, 8.31], [8.12, 4.0, 0.9], [11.94, 12.7, 2.74], [14.01, 11.47, 3.1], [1.27, 5.64, 1.85], [14.0, 7.7, 11.17], [10.11, 6.44, 3.96], [11.23, 1.71, 1.16], [5.4, 9.94, 11.92], [1.66, 7.55, 0.0], [6.13, 13.31, 12.27], [9.32, 0.09, 7.32], [4.61, 4.44, 7.33]], "S": [[8.47, 12.37, 8.04], [9.85, 8.67, 3.26], [6.6, 7.62, 2.46], [11.69, 10.73, 5.67], [7.92, 2.23, 13.73], [13.45, 9.34, 2.72]], "Se": [[12.21, 6.93, 5.2], [8.76, 8.65, 8.76], [6.02, 4.05, 2.01], [14.14, 4.53, 3.64], [4.29, 8.27, 10.64], [7.36, 1.02, 10.63], [7.33, 5.09, 11.35], [0.02, 13.27, 14.01], [10.0, 14.15, 0.05], [5.33, 3.45, 5.27], [6.69, 13.18, 4.72], [12.68, 11.6, 13.34], [4.72, 0.08, 1.11], [3.94, 11.15, 13.39], [12.62, 3.6, 6.8], [4.44, 3.15, 12.71], [11.63, 7.61, 11.09], [7.45, 11.23, 1.68], [2.35, 4.99, 6.67], [0.71, 5.98, 12.54], [12.65, 0.79, 2.82], [10.6, 0.03, 5.34], [9.65, 3.07, 2.56], [13.58, 8.92, 7.84], [7.04, 8.65, 13.07], [2.96, 10.39, 4.92], [3.88, 6.37, 13.87], [13.13, 12.56, 8.5], [6.47, 11.51, 10.59], [4.45, 2.87, 9.11], [7.64, 1.7, 6.79], [1.42, 13.97, 5.83], [5.79, 10.09, 7.14], [10.82, 0.88, 8.99], [3.24, 6.3, 3.37], [0.83, 9.75, 11.95], [2.57, 11.16, 8.71], [12.9, 1.27, 11.68], [4.8, 13.61, 8.0], [2.52, 3.47, 1.27], [9.2, 5.89, 0.18], [3.8, 13.82, 11.5], [12.25, 3.4, 0.01]]}}, "density": {"method": "The volume that VASP's r²SCAN+rVV10 gave after the learned potential's quench.", "known_error": "It was about 4% under the measured density in 32 chalcogenide glasses and films.", "g_per_cm3": 4.15}, "thermal_conductivity": {"method": "Calculated by the harmonic theory of Allen and Feldman, in r²SCAN+rVV10 without spin, by our plane-wave PAW DFT code. That relaxed the cell's atoms again at its volume, to 0.003 eV/Å, and found its force constants by perturbation theory, at 300 eV and Γ. They were interpolated to 4×4×4 wavevectors, with the long-ranged forces of the Born charges. A mode's diffusivity sums its couplings to the others by the heat flux, and we gave that sum's delta function a Gaussian's standard deviation of 0.46 meV, which is four spacings of the lower half of the modes. The modes have Bose–Einstein statistics, and the structure is frozen at every temperature. Anharmonicity, the long free paths of sound waves, any electrons' heat and a film's interfaces are left out.", "known_error": "It usually reads low, and it failed its check on changes. For about 35 chalcogenide glasses and films at room temperature, it gave a median of about 0.75 of the measured value, and 0.6 to 1.15 for eight in ten. Most bulk selenides read about 0.7, as did Ge₂Sb₂Te₅, the best-measured film, while one laboratory's films and two Te-rich glasses mostly read high. It followed the changes among bulk Ge–Ga–Se glasses, but among like tellurides it did worse than assuming none. Other temperatures are unchecked, and many such glasses soften or crystallise below 600 K.", "at_300_k_w_per_m_k": 0.154, "along_x_y_and_z_at_300_k_w_per_m_k": [0.137, 0.156, 0.17], "by_temperature_w_per_m_k": {"100 K": 0.137, "150 K": 0.146, "200 K": 0.151, "250 K": 0.153, "300 K": 0.154, "400 K": 0.155, "500 K": 0.156, "600 K": 0.156}}, "dielectric_response": {"method": "Perturbation theory in r²SCAN+rVV10 by our DFT code, on one shifted k-point, with the ions' part from the harmonic modes at Γ. One soft mode can dominate that part in a cell.", "known_error": "These weren't checked against measurements, and defect levels in a quenched cell's gap can inflate them. In 99 chalcogenide cells the electronic constant was a median 6% above that of a method in VASP, and the static one 9%.", "electronic_dielectric_constant": 7.59, "static_dielectric_constant": 10.6, "mean_born_charges_e": {"As": 0.42, "Ge": 2.19, "S": -1.79, "Se": -1.28}}, "run_times": ["r²SCAN+rVV10 relaxation, perturbation theory with a field and Allen–Feldman sums in our DFT code (97 atoms): 876 s on 16 vCPUs (AMD EPYC)."]}